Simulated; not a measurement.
{"material": "amorphous Hf₇₄Ta₂₆ oxide", "family": "amorphous high-κ oxides", "design": {"base": "Hf", "second": "Ta", "second_percent": 26, "third": null, "third_percent": 0, "fourth": null, "fourth_percent": 0, "nitrogen": 0}, "nominal_atomic_percent": {"Hf": 23.64, "O": 68.05, "Ta": 8.31}, "method": "One cell of this glass, which learned potentials quenched from the melt and DFT then relaxed. One cell's values scatter about the glass's. Springs kept the hot anions from pairing. So fast a quench leaves more disorder than a real glass has, and the composition may really crystallise or unmix. VASP then calculated the cells in r²SCAN+rVV10 at one k-point, without spin. A cell counts as relaxed if no force is over 0.15 eV/Å. A learned potential proposes how the ions follow a strain or a field, and directions in which it slides are pinned. That can leave one cell's modulus a fifth too high. The moduli are Voigt's averages, an upper bound. Neighbours are counted within 1.32 times the cation's usual distance to its three nearest anions, and their means are over the cations. The mean bond length averages each kind of bond's median. The formation energy is from the elements' crystals and molecules, whose runs had their own cutoff and k-meshes, with no correction. The electrons' responses are plain r²SCAN's. The spectrum is of independent electrons on a finer mesh, with the empty bands raised by HSE06's shift. Tauc's line is fitted where α is 30,000 to 200,000 per cm, and no gap is given where it ends well below the cells' lowest transitions. The index is at 633 nm, from ε∞ in a finite field, with that spectrum's dispersion.", "check_against_measurements": {"summary": "Against measurements on dense films and bulk glasses of oxides and oxynitrides, this method's mean error, and its root-mean-square error in a change, were: density 1% low and 5% (45 cases); Young's modulus 18% low and 21% (29 cases); index 1% high and 3% (34 cases); dielectric constant κ 3% low and 37% (76 cases); Tauc gap 13% low and 23% (31 cases, and 1 with no value). Over amorphous materials of all sorts, they were 1% high and 2% for 50 bond lengths, and 1% high and 13% for 53 coordination numbers. No formation energy or thermal conductivity was compared.", "properties": {"density": {"bar": "met", "least_change_taken_as_resolved": "12%"}, "Young's modulus": {"bar": "missed, with an error in a change of 21% (23% among films), against a bar of 11% and 64% for predicting no change", "least_change_taken_as_resolved": "26%"}, "refractive index": {"bar": "missed, with an error in a change of 4.1% among films, against a bar of 3.5% and 19% for predicting no change", "least_change_taken_as_resolved": "7%"}, "dielectric constant κ": {"bar": "missed, with an error in a change of 37% (45% among films), against a bar of 15% and 90% for predicting no change", "least_change_taken_as_resolved": "57%"}, "Tauc gap": {"bar": "missed, with an error in a change of 23%, against a bar of 9% and 39% for predicting no change", "least_change_taken_as_resolved": "26%"}, "mean bond length": {"bar": "missed, with an error in a change of 2.7% among films, against a bar of 2% and 22% for predicting no change", "least_change_taken_as_resolved": "4%"}, "mean coordination number": {"bar": "missed, with an error in a change of 13% (15% among films), against a bar of 10% and 69% for predicting no change", "least_change_taken_as_resolved": "17%"}}}, "atoms_in_the_cell": {"Hf": 23, "O": 66, "Ta": 8}, "density_g_per_cm3": 9.589, "youngs_modulus_gpa": 162.887, "mean_coordination": 6.742, "mean_bond_length_angstrom": 2.09, "formation_energy_ev_per_atom": -3.551, "static_dielectric_constant": 21.278, "refractive_index": 2.175, "tauc_gap_ev": 4.742, "bulk_modulus_gpa": 113.532, "shear_modulus_gpa": 64.593, "electronic_dielectric_constant": 4.571, "hse06_gap_between_levels_at_gamma_ev": 4.327, "failures": [], "structure_from_the_learned_potential": {"cubic_cell_side_angstrom": 10.513, "positions_angstrom": {"Hf": [[7.326, 1.356, 5.616], [4.438, 3.014, 5.96], [3.434, 0.305, 0.269], [5.206, 2.421, 2.48], [6.777, 8.136, 1.725], [1.562, 9.023, 8.549], [4.661, 7.814, 9.255], [1.934, 0.864, 5.854], [7.082, 5.178, 0.566], [3.467, 6.968, 6.123], [1.642, 2.637, 8.732], [5.099, 2.22, 9.012], [8.022, 8.356, 5.518], [3.316, 4.487, 0.407], [7.071, 0.552, 0.622], [8.801, 2.789, 9.263], [0.121, 0.276, 0.326], [8.957, 3.142, 2.493], [1.635, 2.038, 2.939], [6.464, 5.761, 3.971], [4.902, 10.034, 7.029], [4.995, 9.916, 3.942], [3.122, 4.856, 3.901]], "O": [[8.666, 9.118, 7.398], [1.814, 0.76, 1.361], [0.338, 1.733, 4.755], [1.733, 0.432, 9.369], [0.037, 8.962, 9.94], [0.123, 4.468, 5.158], [4.74, 6.432, 7.663], [5.771, 1.563, 7.032], [5.014, 4.084, 3.69], [10.303, 6.483, 6.768], [6.964, 1.91, 9.48], [3.505, 8.659, 7.763], [7.482, 4.463, 8.896], [7.578, 4.628, 2.659], [8.364, 6.896, 1.152], [10.408, 6.291, 2.874], [5.182, 1.316, 0.569], [5.821, 1.817, 4.395], [1.502, 10.392, 3.943], [9.987, 1.129, 2.368], [3.893, 0.471, 5.462], [5.332, 4.01, 0.479], [0.613, 1.878, 7.125], [4.509, 6.331, 4.461], [2.903, 5.819, 2.075], [0.421, 3.515, 2.556], [1.298, 9.777, 6.761], [4.388, 0.312, 8.915], [1.936, 4.559, 9.294], [6.402, 4.635, 5.881], [1.752, 6.985, 8.116], [3.143, 3.298, 2.104], [2.917, 8.834, 10.278], [7.599, 9.121, 10.475], [3.252, 2.499, 10.039], [4.456, 8.599, 5.523], [6.121, 8.931, 8.286], [5.011, 3.891, 7.911], [6.767, 7.938, 3.849], [8.403, 6.333, 4.793], [0.182, 2.311, 10.028], [0.49, 6.173, 0.051], [9.959, 8.389, 4.669], [3.975, 8.547, 2.913], [1.866, 6.556, 4.82], [1.531, 8.134, 1.769], [9.188, 6.741, 9.01], [4.035, 0.78, 2.702], [8.556, 2.754, 4.597], [6.527, 10.052, 2.398], [3.114, 2.134, 7.261], [5.894, 6.335, 1.936], [8.852, 0.91, 10.321], [6.494, 6.676, 9.588], [8.673, 3.843, 0.516], [8.687, 10.501, 4.786], [7.239, 2.034, 1.999], [9.725, 9.192, 2.021], [5.076, 8.625, 0.632], [8.47, 2.285, 7.115], [2.764, 2.74, 4.571], [3.383, 4.757, 5.968], [6.508, 9.947, 5.654], [10.249, 4.042, 7.979], [7.317, 6.998, 7.041], [3.789, 6.386, 10.394]], "Ta": [[7.912, 8.134, 8.769], [10.299, 7.302, 1.361], [3.294, 7.633, 1.467], [0.347, 5.832, 8.607], [10.404, 6.399, 4.912], [6.358, 5.355, 7.627], [10.171, 10.145, 3.653], [9.96, 2.961, 6.0]]}}, "structure_relaxed_by_dft": {"cubic_cell_side_angstrom": 10.46, "positions_angstrom": {"Hf": [[7.289, 1.368, 5.59], [4.427, 3.025, 5.924], [3.449, 0.265, 0.309], [5.197, 2.439, 2.448], [6.727, 8.11, 1.732], [1.541, 8.968, 8.487], [4.625, 7.792, 9.21], [1.939, 0.857, 5.812], [7.051, 5.152, 0.566], [3.408, 6.964, 6.106], [1.642, 2.584, 8.695], [5.055, 2.217, 8.986], [7.977, 8.329, 5.5], [3.275, 4.46, 0.416], [7.069, 0.572, 0.614], [8.769, 2.769, 9.212], [0.106, 0.251, 0.327], [8.944, 3.161, 2.478], [1.67, 1.998, 2.908], [6.381, 5.731, 3.961], [4.884, 10.006, 7.005], [4.983, 9.892, 3.931], [3.034, 4.828, 3.912]], "O": [[8.645, 9.092, 7.364], [1.797, 0.719, 1.345], [0.317, 1.681, 4.707], [1.71, 0.4, 9.308], [0.028, 8.848, 9.913], [0.161, 4.44, 5.111], [4.718, 6.435, 7.606], [5.753, 1.585, 7.005], [4.948, 4.055, 3.713], [10.242, 6.449, 6.723], [6.927, 1.951, 9.465], [3.475, 8.649, 7.73], [7.452, 4.452, 8.863], [7.487, 4.596, 2.638], [8.305, 6.855, 1.154], [10.331, 6.245, 2.832], [5.18, 1.301, 0.572], [5.8, 1.789, 4.342], [1.532, 10.341, 3.908], [9.92, 1.149, 2.324], [3.902, 0.504, 5.438], [5.298, 3.971, 0.512], [0.624, 1.844, 7.076], [4.45, 6.3, 4.453], [2.878, 5.764, 2.069], [0.468, 3.511, 2.548], [1.289, 9.694, 6.683], [4.384, 0.289, 8.902], [1.938, 4.517, 9.225], [6.344, 4.572, 5.857], [1.786, 6.929, 8.034], [3.138, 3.268, 2.108], [2.874, 8.754, 10.226], [7.555, 9.067, 10.444], [3.224, 2.456, 10.028], [4.419, 8.583, 5.501], [6.101, 8.884, 8.237], [4.962, 3.903, 7.91], [6.716, 7.907, 3.849], [8.344, 6.281, 4.759], [0.188, 2.296, 10.013], [0.519, 6.131, 0.034], [9.908, 8.354, 4.622], [3.981, 8.513, 2.896], [1.843, 6.536, 4.771], [1.525, 8.079, 1.794], [9.145, 6.683, 8.968], [3.99, 0.798, 2.662], [8.511, 2.764, 4.572], [6.496, 10.023, 2.401], [3.127, 2.102, 7.26], [5.814, 6.327, 1.923], [8.814, 0.839, 10.125], [6.453, 6.646, 9.535], [8.658, 3.836, 0.518], [8.636, 0.0, 4.77], [7.247, 2.033, 1.985], [9.679, 9.181, 1.982], [5.034, 8.63, 0.622], [8.439, 2.266, 7.089], [2.73, 2.711, 4.582], [3.327, 4.738, 5.968], [6.481, 9.906, 5.636], [10.2, 4.002, 7.912], [7.289, 6.967, 6.993], [3.788, 6.338, 10.342]], "Ta": [[7.884, 8.1, 8.737], [10.248, 7.288, 1.309], [3.29, 7.575, 1.471], [0.362, 5.785, 8.534], [10.326, 6.364, 4.846], [6.315, 5.335, 7.601], [10.128, 10.124, 3.647], [9.921, 2.941, 5.965]]}}, "run_times": ["melt and quench on the learned potential PET-MAD-S 1.6 (with VASP's single points, to correct its pressure), 6 runs (97 to 100 atoms): 5,917 to 8,952 s each on 4 vCPUs (AMD EPYC).", "r²SCAN+rVV10 relaxation in VASP, 6 runs (97 to 100 atoms): 702 to 1,404 s each on 16 vCPUs (AMD EPYC).", "r²SCAN response to a field in VASP, 4 runs (97 to 100 atoms): 1,776 to 2,382 s each on 16 vCPUs (AMD EPYC).", "r²SCAN+rVV10 force constants in VASP, 4 runs (97 to 100 atoms): 488 to 870 s each on 16 vCPUs (AMD EPYC, Intel Xeon).", "r²SCAN+rVV10 elastic constants in VASP, with no result: 1,499 s on 16 vCPUs (AMD EPYC).", "HSE06 levels in VASP, 4 runs (97 to 100 atoms): 147 to 375 s each on 16 vCPUs (AMD EPYC, Intel Xeon).", "r²SCAN optical spectrum in VASP, 4 runs (97 to 100 atoms): 461 to 1,056 s each on 16 vCPUs (AMD EPYC, Intel Xeon).", "r²SCAN+rVV10 elastic constants in VASP, 5 runs (97 atoms): 757 to 1,805 s each on 16 vCPUs (AMD EPYC, Intel Xeon)."]}